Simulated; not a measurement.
{"formula": "YNiTe2", "space_group": "P2/m", "property": "relaxed structure and formation energy", "method": {"name": "r²SCAN+rVV10", "program": "dft"}, "notes": ["A learned potential took the relaxation's first steps, and DFT finished it. No distortion of lower symmetry was looked for, except any that an order of spins or orbitals brings, so the crystal may be unstable against one.", "The values with spin–orbit coupling rest on a further run, with no atom moved and the spins started along c. All the others leave it out.", "The hull is built from a list of measured and predicted phases of these elements, in the same method. Most of those were relaxed by a learned potential and then loosely by DFT, which in a few left the potential's cell as it was.", "In our tests the cohesive energies of 22 transition metals missed by 0.4 eV per atom on average, and a compound carries its elements' errors in proportion.", "The states at the Fermi level are averaged over about 0.1 eV.", "A label such as Y1 counts that element's sites, in the structure's order.", "Our list of phases has no other structure of this formula, so none was compared."], "caution": "Some of these results are doubtful; see the notes after them.", "values": {"formation_energy_eV_per_atom": -0.973, "energy_above_hull_meV_per_atom": 133, "cohesive_energy_eV_per_atom": 4.54, "band_gap_eV": 0.0, "states_at_fermi_level_per_eV_per_atom": 0.42, "unenhanced_sommerfeld_coefficient_mJ_per_K2_per_mol_of_atoms": 0.99, "density_g_per_cm3": 6.47, "volume_Å3_per_atom": 25.83, "magnetic_order": "antiferromagnetic", "kind_of_order_is_decided_in_this_method": false, "net_moment_μB_per_formula_unit": 0.0, "formation_energy_with_spin_orbit_eV_per_atom": -0.966, "band_gap_with_spin_orbit_eV": 0.0, "states_at_fermi_level_with_spin_orbit_per_eV_per_atom": 0.44, "dimensions_of_bonding": 3, "is_polar": false, "nearest_neighbours_Å": {"Ni–Te": 2.5, "Y–Te": 3.05}, "neighbours": {"Y1": "6 Te (4 at 3.05 and 2 at 3.06 Å) and 2 Ni at 3.23 Å [YTe₆ octahedron]", "Y2": "6 Te (2 at 3.08 and 4 at 3.09 Å) and 4 Ni at 3.27 Å [YTe₆ octahedron]", "Ni": "4 Te (2 at 2.50, 1 at 2.51 and 1 at 2.58 Å) and 3 Y (1 at 3.23 and 2 at 3.27 Å) [NiTe₄, with angles of 97, 118 and 119°]", "Te1": "2 Ni at 2.51 and 2.58 Å (83° apart) and 3 Y (1 at 3.06 and 2 at 3.09 Å)", "Te2": "2 Ni at 2.50 Å (118° apart) and 3 Y (2 at 3.05 and 1 at 3.08 Å)"}, "shortest_distances_of_other_pairs_Å": {"Ni–Ni": 3.38}, "lowest_mixture_of_other_formulas": [{"formula": "Y2Te3", "space_group": "Fddd", "share_of_atoms": 0.625, "formation_energy_eV_per_atom": -1.685, "structure_is_from": "the Materials Project"}, {"formula": "Ni3Te2", "space_group": "R32", "share_of_atoms": 0.312, "formation_energy_eV_per_atom": -0.168, "structure_is_by_analogy": true}, {"formula": "Ni", "share_of_atoms": 0.062}], "energy_above_that_mixture_meV_per_atom": 133}, "structure": {"cell": {"a": 6.559, "b": 4.284, "c": 7.355, "beta": 89.8}, "sites": [["Y", "1a", 0, 0, 0], ["Y", "1f", 0, 0.5, 0.5], ["Ni", "2m", 0.3246, 0, 0.6686], ["Te", "2m", 0.2818, 0, 0.3299], ["Te", "2n", 0.2762, 0.5, 0.8374]], "relaxed_in": "r²SCAN+rVV10", "before_relaxation": {"source": "a calculated one from the Alexandria database", "space_group": "P2/m", "cell": {"a": 6.615, "b": 4.301, "c": 7.398, "beta": 90.2}, "sites": [["Y", "1a", 0, 0, 0], ["Y", "1f", 0, 0.5, 0.5], ["Ni", "2m", 0.3218, 0, 0.6688], ["Te", "2m", 0.2833, 0, 0.3298], ["Te", "2n", 0.2772, 0.5, 0.84]]}}, "notes_on_the_results": {"notes": ["Through its 6 Te, Y1 shares edges with 6 Y and 2 Ni, and corners with 8 Ni. Through its 6 Te, Y2 shares edges with 6 Y and 4 Ni, and corners with 4 Ni. Through its 4 Te, Ni shares edges with 3 Y and 1 Ni, and corners with 6 Y and 2 Ni (Ni–Te–Ni 118°).", "The formation energy is relative to hcp Y (ferromagnetic in r²SCAN+rVV10, unlike the real metal; the moments lower that metal by about 40 meV per Y atom), ferromagnetic fcc Ni and trigonal Te.", "The Ni₃Te₂ in the mixture lies 9 meV per atom below a measured form, which is in space group P2_1/m (COD 1533591).", "The magnetic order is undecided, since the lowest states are too close to rank with confidence. DFT often gives a metal weak moments that the real one lacks, so this one's may not be real."], "on_the_method": {"known_error": "On compounds with a large volume per atom in our tests, it missed measured formation enthalpies by 0.06 eV per atom and volumes by 1.7% on average. Its competing phases and elements may have used any of our builds. Put on one zero, their energies agreed within 0.13 meV per atom in nine of ten, but about one magnetic run in fifty ended in another state."}}, "run_times": {"relaxation_and_ground_state": ["The learned potential PET-OMat, first guess at the structure, which DFT may not use (8 atoms): 9 s on 4 vCPUs (AMD EPYC).", "r²SCAN+rVV10 single point, 6 runs (8 atoms): from 8 s (144 k-points, light settings) to 31 s (48 k-points, spin-polarised) on 4 vCPUs, summing to 1.9 min.", "r²SCAN+rVV10 single point, 20 runs: from 9 s (8 atoms, 144 k-points, spin-polarised, light settings) to 45 s (8 atoms, 486 k-points, spin-polarised) on 16 vCPUs, summing to 5.6 min.", "r²SCAN+rVV10 relaxation, 4 runs: from 8 s (8 atoms, 180 k-points, 5 steps) to 81 s (16 atoms, 100 k-points, spin-polarised, 5 steps) on 16 vCPUs, summing to 3.4 min.", "r²SCAN+rVV10 single point with band energies (16 atoms, 243 k-points, bands at 160 k-points, spin-polarised): 66 s on 16 vCPUs (AMD EPYC).", "r²SCAN+rVV10 single point with density of states (16 atoms, 50 k-points, 400-point k-mesh for the density of states, spin-polarised): 31 s on 16 vCPUs (AMD EPYC).", "r²SCAN+rVV10+SOC single point with density of states (16 atoms, 50 k-points, 400-point k-mesh for the density of states): 4.3 min on 16 vCPUs (Intel Xeon).", "Together these used 4.1 vCPU-hours."]}}